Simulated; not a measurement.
{"formula": "VSiTe3", "space_group": "P-1", "property": "magnetic moments under pressure", "method": {"name": "r²SCAN+rVV10, from cells of slightly less and more volume with the shape and atoms relaxed, at 0 K", "program": "dft", "known_error": "In our tests of r²SCAN on three strongly magnetic metals, the net moment's fall with pressure was within 12% of the measured one in two of them, but three times too small in YFe₂, and in 29 crystals whose d ln m/d ln V was 1 or more, another meta-GGA found no magnetic order in half, and typically differed by a factor of two in the rest."}, "notes": ["Its molecules, chains or layers are only weakly bound to one another, so the modulus, and any slope per GPa, is rough.", "The values leave out spin–orbit coupling.", "The remaining notes are on the crystal's structure and ground state.", "r²SCAN+rVV10 can give a metal moments that are too large, or that the real one lacks, and can choose the wrong order."], "caution": "Some of these results are doubtful; see the notes after them.", "values": {"log_moment_slope_with_log_volume": null, "hydrostatic_bulk_modulus_GPa": 22.8}, "structure": {"cell": {"a": 6.815, "b": 6.821, "c": 7.806, "alpha": 64.31, "beta": 64.74, "gamma": 61.28}, "sites": [["V", "2i", 0.1554, 0.154, 0.0022], ["Si", "2i", 0.4419, 0.4454, 0.1684], ["Te", "2i", 0.0584, 0.4156, 0.2503], ["Te", "2i", 0.2373, 0.9394, 0.7358], ["Te", "2i", 0.4198, 0.7732, 0.25]], "relaxed_in": "r²SCAN+rVV10", "starting_structure": "a calculated one from the Alexandria database"}, "ground_state": {"method": "r²SCAN+rVV10", "program": "dft", "energy_above_hull_meV_per_atom": 25, "magnetic_order": "ferromagnetic", "kind_of_order_is_decided_in_this_method": false}, "notes_on_the_results": {"notes": ["With 2% less and more volume (steps of 0.02 in ln V), and the shape and atoms relaxed, in the same magnetic order, the pressure changes by +0.52 and −0.39 GPa, which is a bulk modulus of 22.8 GPa. Each 1% of volume changes a by 0.09%, b by 0.08% and c by 0.67%, and the angles too.", "The integral of the spin density's size, which is 0.59 μB per atom, changes by +0.44% when squeezed and by −1.40% when stretched. Those make no single slope, as where the spin state changes. The squeezed side alone gives a d ln m/d ln V of −0.22 and the stretched side −0.70, and neither counts as a result.", "Its elastic constants didn't settle whether the structure is mechanically stable, and these results are for it with its symmetry kept.", "The remaining notes are on the crystal's structure and ground state.", "The crystal's relaxation began in space group R-3 with 10 atoms in the primitive cell, and didn't keep that symmetry.", "The magnetic order is undecided, since the lowest states are too close to rank with confidence."]}, "run_times": {"this_property": ["r²SCAN+rVV10 relaxation in a fixed cell, 11 runs (20 atoms, 192 k-points, spin-polarised): from 2.2 min (1 step) to 5.6 min (5 steps) on 16 vCPUs (AMD EPYC), summing to 43 min."]}}